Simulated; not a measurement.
{"formula": "ZnTe", "space_group": "P4_2/mnm", "property": "refractive index and optical absorption", "method": {"name": "r²SCAN+rVV10 by independent particles, moved to HSE06's gap, without excitons, local fields, phonons or spin–orbit coupling", "program": "dft", "known_error": "In our tests on 54 crystals with direct gaps over 1.2 eV, it missed the refractive index measured below the gap by 3% on average, while Abbe numbers were about a quarter too high, and absorption near the edge was often only half the measured."}, "notes": ["The onsets share the error of HSE06's gap. In our tests on 150 semiconductors to which it gave 1 to 4 eV, HSE06 missed the measured gap by 0.3 eV on average, and was up to about 1 eV too narrow in ionic ones.", "The remaining notes are on the crystal's structure and ground state.", "The gap in r²SCAN+rVV10 is typically 20 to 30% too narrow, by our tests.", "With spin–orbit coupling a gap in r²SCAN+rVV10 is usually too narrow, so it needn't be nearer the real one than the gap without."], "caution": "Some of these results are doubtful; see the notes after them.", "values": {"refractive_index_at_long_wavelengths": 2.66, "electronic_permittivity": 7.09, "refractive_index_at_589_nm": 2.92, "refractive_index_at_589_nm_by_polarisation": {"across c": 2.93, "along c": 2.9}, "birefringence_at_long_wavelengths": 0.009, "birefringence_at_589_nm": 0.036, "abbe_number": null, "onset_of_direct_absorption_at_1_per_μm_eV": 2.46, "onset_above_band_gap_eV": 0.05, "onset_of_direct_absorption_at_10_per_μm_eV": 3.31, "direct_absorption_at_589_nm_per_μm": 0, "efficiency_of_an_ideal_solar_cell_0.5_μm_thick_by_direct_absorption_percent": 13.0}, "measured": ["Measured on ZnTe (cubic, F-43m): electronic permittivity 7.3 (300 K).", "Measured on ZnTe (F-43m): electronic permittivity 7.3 (optical dielectric constant).", "Measured on ZnTe (F-43m): electronic permittivity 7.28 (300 K).", "Measured on ZnTe (zincblende, F-43m): refractive index 2.71 (single crystal, at 5100 nm, wedge exit angles).", "Measured on ZnTe (cubic, F-43m): refractive index 2.719 (at 2000 nm).", "Measured on ZnTe (zincblende, F-43m): refractive index 2.72 (at 2870 nm).", "Measured on ZnTe (cubic, F-43m): refractive index 2.7 (at 10600 nm).", "Measured on ZnTe (zincblende, F-43m): refractive index 3.06 (single crystal, at 589 nm, 298 K).", "Measured on ZnTe (cubic, point group -43m, F-43m): refractive index 2.93 (single crystal, at 690 nm).", "Measured on ZnTe (F-43m): refractive index 2.98 (visible)."], "structure": {"cell": {"a": 7.39, "c": 4.333}, "sites": [["Zn", "4f", 0.1718, 0.1718, 0], ["Te", "4g", 0.1888, 0.8112, 0]], "relaxed_in": "r²SCAN+rVV10", "starting_structure": "a calculated one from the Alexandria database"}, "ground_state": {"method": "r²SCAN+rVV10", "program": "dft", "energy_above_hull_meV_per_atom": 67, "magnetic_order": "none"}, "notes_on_the_results": {"notes": ["Every transition is moved up by 0.46 eV, which makes the least direct gap 2.41 eV, as in HSE06. That is also its band gap.", "The transition across r²SCAN+rVV10's least direct gap, at Γ, is allowed: its Kane energy 2|p|²/m is 9.26 eV, as a mean over polarisations (14 across c and 0.00 along c). That is summed over the 2 transitions within about 0.03 eV of the lowest. Another strong transition lies only 0.09 eV higher, and isn't counted.", "The polarisations' onsets lie close together: their spread, from where one reaches 1 per μm to where all do, is 0.08 eV.", "Up to 9 eV, the mean ε₂, smoothed by 0.1 eV, has peaks of 14 at 4.3 eV, 13 at 4.9 eV and 12 at 6.1 eV.", "The mean index rises by 0.2980 from 656 to 486 nm, for an Abbe number of 6.5, which doesn't count, since the crystal absorbs at or near those wavelengths.", "Sunlight (AM1.5G) offers 7.4 mA/cm² above the band gap of 2.41 eV, of which a film 500 nm thick on a mirror, with no reflection at its front, absorbs 6.7. With only the radiative loss of a perfect absorber with that gap, a film's efficiency would be 13.0%.", "Spin–orbit coupling, which is left out, narrows the least direct gap by 0.31 eV, and may move the onsets by as much. The absorption at 589 nm could then be much stronger. A solar cell's efficiency could be far from this one.", "The remaining notes are on the crystal's structure and ground state.", "The crystal lies 67 meV per atom above another structure of this formula, a measured one (COD 1540181) in space group F-43m."]}, "run_times": {"this_property": ["HSE06 single point with band energies (8 atoms, 54 k-points, bands at 1 k-point): 14 s on 16 vCPUs (AMD EPYC).", "r²SCAN+rVV10 single point with independent-particle optics (8 atoms, 72 k-points, 36-point k-mesh for the optics, 99 bands, k·p interpolation between the k-points): 36 s on 4 vCPUs (AMD EPYC).", "r²SCAN+rVV10 single point with independent-particle optics (8 atoms, 72 k-points, 1 k-point for the optics, 16 empty bands): 16 s on 4 vCPUs (AMD EPYC).", "Together these used 7.2 vCPU-minutes."]}}